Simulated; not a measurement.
{"formula": "LiBH4", "space_group": "P6_3mc", "property": "piezoelectric response", "method": {"name": "r²SCAN, from the Berry phases and stresses of strained cells, the Born charges and the vibrations at Γ, at 0 K", "program": "dft", "known_error": "In our tests of r²SCAN on three crystals like wurtzite, d₃₃ was 2 to 20% from the measured one, and a soft crystal's coefficients, or those whose electrons' and atoms' parts largely cancel, can be much further off."}, "notes": ["The remaining notes are on the crystal's structure and ground state.", "A real form can lie above another if it is made at high pressure or temperature. DFT can also misrank two forms, as r²SCAN puts rutile above anatase, and hcp Co above bcc.", "The gap in r²SCAN is typically 20 to 30% too narrow, by our tests."], "caution": "The crystal's structure or ground state is in some doubt; see the notes after the results.", "structure": {"cell": {"a": 4.186, "c": 7.231}, "sites": [["Li", "2b", "1/3", "2/3", 0], ["B", "2b", "1/3", "2/3", 0.5719], ["H", "2b", "1/3", "2/3", 0.7395], ["H", "6c", 0.1757, 0.8243, 0.5149]], "relaxed_in": "r²SCAN", "starting_structure": "a calculated one from the Materials Project"}, "values": {"largest_longitudinal_e_C_per_m2": null, "largest_longitudinal_d_pC_per_N": null, "largest_shear_d_pC_per_N": null, "size_of_hydrostatic_d_pC_per_N": null, "largest_longitudinal_g_mV_m_per_N": null, "largest_thickness_coupling_k2_percent": null, "largest_shear_thickness_coupling_k2_percent": null, "largest_clamped_film_e31f_C_per_m2": null, "largest_harvesting_figure_GPa": null, "e_C_per_m2": null, "d_pC_per_N": null}, "ground_state": {"method": "r²SCAN", "program": "dft", "energy_above_hull_meV_per_atom": 35, "magnetic_order": "none"}, "notes_on_the_results": {"notes": ["No reliable coefficients were found. A vibration at Γ is imaginary, at 258i cm⁻¹, so in r²SCAN the crystal would distort, unless zero-point motion or heat holds it. The response to a strain is given only at a minimum. That vibration's kinetic energy is 97% H. Moving the atoms along the vibration at 258i cm⁻¹ would lower the space group to Cc or Cm, or further, depending on how its components are combined.", "The remaining notes are on the crystal's structure and ground state.", "The crystal's relaxation moved far from the starting structure.", "The crystal lies 35 meV per atom above another structure of this formula, one from the Materials Project in space group Pnma."]}, "run_times": {"this_property": ["r²SCAN DFPT Γ-point phonons, permittivity and Born charges with their ground state (12 atoms, 144 k-points, further k-points of its own for the field's response): 14 s on 16 vCPUs (Intel Xeon)."]}}